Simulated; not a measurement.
{"formula": "Pd3Cu2Ga", "space_group": "Cmmm", "property": "Bader charges", "method": {"name": "r²SCAN, with Bader's analysis of the density", "program": "our DFT code", "known_error": "In our tests on over 100 crystals, our DFT code's and VASP's mean charges of an element differed by 0.01 e in the median, and by about 0.3 e at most, in perchlorates, where our DFT code's match a calculation with all the electrons."}, "notes": ["A Bader charge is not an oxidation state: in a salt it's usually smaller, and in an alloy it also counts how the atoms share the space.", "Our own script averages the atoms' charges, and gives any maximum of the density on a bond between two like atoms of a non-metal or metalloid to those atoms.", "Electrons between the atoms, as in an electride, count as an atom's unless the density has a maximum there."], "structure": {"cell": {"a": 4.103, "b": 12.336, "c": 6.418}, "sites": [["Pd", "4k", 0, 0, 0.2458], ["Pd", "8n", 0, 0.3314, 0.2567], ["Cu", "2b", 0.5, 0, 0], ["Cu", "2c", 0.5, 0, 0.5], ["Cu", "4i", 0, 0.1676, 0], ["Ga", "4j", 0, 0.1585, 0.5]], "relaxed_in": "r²SCAN", "starting_structure": "a calculated one from the Alexandria database"}, "values": {"mean_charges_e": {"Pd": -0.37, "Cu": 0.22, "Ga": 0.67}, "mean_basin_volumes_Å3": {"Pd": 15.9, "Cu": 11.2, "Ga": 11.1}}, "ground_state": {"method": "r²SCAN", "program": "our DFT code", "energy_above_hull_meV_per_atom": 14, "magnetic_order": "none"}, "run_times": {"this_property": ["Our DFT code, r²SCAN single point with Bader charges (12 atoms, 540 k-points): 49 s on 4 vCPUs (AMD EPYC)."]}}